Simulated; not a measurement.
{"formula": "Y3Cu7Zn2", "space_group": "R-3m", "property": "electric field gradients and quadrupole couplings", "method": {"name": "r²SCAN", "program": "dft", "known_error": "In our tests on 74 crystals, 83 quadrupole couplings of various elements lay typically 10% from the measured ones, and within 25% four times in five, though small ones can be far off."}, "notes": ["The gradients are for atoms at rest. Vzz is the tensor's principal value of largest size. A coupling is the size of eQVzz/h, for the isotope's tabulated quadrupole moment Q (Stone, IAEA, INDC(NDS)-0833, 2021). A site's number counts its element's sites in the structure's order."], "caution": "Some of these results are doubtful; see the notes after them.", "values": {"sites": {"Y1": {"Vzz_1e21_V_per_m2": 2.65, "asymmetry": 0.0}, "Y2": {"Vzz_1e21_V_per_m2": -1.0, "asymmetry": 0.0}, "Cu1": {"Vzz_1e21_V_per_m2": -3.73, "asymmetry": 0.0, "Vzz_axis": "along c", "isotope": "63Cu", "quadrupole_coupling_size_MHz": 19.8, "highest_NQR_line_MHz": 9.92}, "Cu2": {"Vzz_1e21_V_per_m2": -2.25, "asymmetry": 0.62, "Vzz_axis": "at 37° to its shortest bond (to Zn)", "isotope": "63Cu", "quadrupole_coupling_size_MHz": 12.0, "highest_NQR_line_MHz": 6.35}, "Zn": {"Vzz_1e21_V_per_m2": -3.42, "asymmetry": 0.0, "isotope": "67Zn", "quadrupole_coupling_size_MHz": 10.1, "highest_NQR_line_MHz": 3.03}}}, "structure": {"cell": {"a": 5.188, "c": 24.682}, "sites": [["Y", "3a", 0, 0, 0], ["Y", "6c", 0, 0, 0.1418], ["Cu", "3b", 0, 0, 0.5], ["Cu", "18h", 0.1661, 0.8339, 0.4158], ["Zn", "6c", 0, 0, 0.3323]], "relaxed_in": "r²SCAN", "starting_structure": "a calculated one from the Alexandria database"}, "ground_state": {"method": "r²SCAN", "program": "dft", "energy_above_hull_meV_per_atom": 39, "magnetic_order": "none"}, "notes_on_the_results": {"notes": ["By Löwdin's projections, Cu1's d orbitals hold 9.72 electrons, and dxy + dx²−y² − (dxz + dyz)/2 − dz² is −0.02, with z along the axis of Vzz; Cu2's d orbitals hold 9.74 electrons, and dxy + dx²−y² − (dxz + dyz)/2 − dz² is −0.02, with z along the axis of Vzz. These counts move charge from anions to cations, so they compare only between sites with like neighbours, and to about 0.03 electron. A positive imbalance makes Vzz more positive, but uneven p orbitals, which aren't counted, often outweigh it.", "At Y1, Y2 and Zn, a coarser mesh of k-points may change the gradient by up to a quarter, or by 0.04 × 10²¹ V/m² where it is small."]}, "run_times": {"this_property": ["r²SCAN single point with electric field gradients (12 atoms, 1,323 k-points): 20 s on 16 vCPUs (Intel Xeon).", "r²SCAN single point with electric field gradients (12 atoms, 500 k-points): 40 s on 4 vCPUs (Intel Xeon).", "r²SCAN single point (12 atoms, 500 k-points): 63 s on 4 vCPUs (Intel Xeon).", "Together these used 12 vCPU-minutes."]}}